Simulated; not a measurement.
{"formula": "CaNiGe2O6", "space_group": "P2_1/c", "property": "Bader charges", "method": {"name": "r²SCAN+U (U = 2.4 eV on Ni), with Bader's analysis of the density", "program": "our DFT code", "known_error": "In our tests on over 100 crystals, our DFT code's and VASP's mean charges of an element differed by 0.01 e in the median, and by about 0.3 e at most, in perchlorates, where our DFT code's match a calculation with all the electrons."}, "notes": ["A Bader charge is not an oxidation state: in a salt it's usually smaller, and in an alloy it also counts how the atoms share the space.", "Our own script averages the atoms' charges, and gives any maximum of the density on a bond between two like atoms of a non-metal or metalloid to those atoms.", "The remaining notes are on the crystal's structure and ground state.", "In our tests on oxides of divalent Mn or Ni, the gap in r²SCAN with a U was mostly too narrow, by up to 1.8 eV.", "r²SCAN+U can choose the wrong magnetic order, or give one to a crystal that really has none."], "caution": "The crystal's structure or ground state is in some doubt; see the notes after the results.", "structure": {"cell": {"a": 10.133, "b": 8.957, "c": 5.273, "beta": 103.32}, "sites": [["Ca", "4e", 0.2317, 0.0509, 0.033], ["Ni", "4e", 0.2608, 0.6642, 0.0363], ["Ge", "4e", 0.0159, 0.149, 0.3984], ["Ge", "4e", 0.4611, 0.1505, 0.6888], ["O", "4e", 0.0889, 0.5261, 0.8555], ["O", "4e", 0.1068, 0.2436, 0.6833], ["O", "4e", 0.1468, 0.669, 0.3047], ["O", "4e", 0.3739, -0.0027, 0.7539], ["O", "4e", 0.3628, 0.6542, 0.7449], ["O", "4e", 0.3964, 0.2003, 0.3546]], "relaxed_in": "r²SCAN+U (U = 2.4 eV on Ni)", "starting_structure": "a calculated one from the Materials Project"}, "values": {"mean_charges_e": {"Ca": 1.65, "Ni": 1.36, "Ge": 2.46, "O": -1.32}, "mean_basin_volumes_Å3": {"Ca": 11.9, "Ni": 8.8, "Ge": 7.4, "O": 13.5}}, "ground_state": {"method": "r²SCAN+U", "program": "our DFT code", "energy_above_hull_meV_per_atom": 22, "magnetic_order": "antiferromagnetic"}, "notes_on_the_results": {"notes": ["The remaining notes are on the crystal's structure and ground state.", "Started from a learned potential's guess instead, DFT relaxes the crystal into another form, with space group C2/c and 11.78 Å³ per atom, which is 16 meV per atom lower.", "Another structure of this formula, one from the Materials Project in space group C2/c, lies 16 meV per atom below the crystal."]}, "run_times": {"this_property": ["Our DFT code, r²SCAN+U single point with Bader charges (40 atoms, 84 k-points, spin-polarised): 4.5 min on 16 vCPUs (Intel Xeon)."]}}